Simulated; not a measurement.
{"formula": "C14H16CuN8O10", "space_group": "P-1", "property": "magnetic ground state among collinear orders", "method": {"name": "r²SCAN+rVV10", "program": "dft", "known_error": "On insulators without a U in our tests, it told rightly whether a magnet has a net moment or is an antiferromagnet in 124 of 135, missed measured ordered moments by 0.4 μB on average, and gave an order to 9 of 22 that really have none. Its competing phases and elements may have used one too. Put on one zero, their energies agreed within 0.13 meV per atom in nine of ten, but about one magnetic run in fifty ended in another state."}, "notes": ["The moments are spins alone, and a site's is that within a sphere whose radius is about 0.4 of its atom's shortest bond.", "A label such as O3 counts that element's sites, in the structure's order.", "r²SCAN binds monovalent Cu in oxides too weakly against divalent Cu and the metal, by about 0.1 eV for each Cu atom in our test against measurement. So it makes Cu₂O unstable against CuO and Cu, though the real one is stable.", "Without a U, the gap in r²SCAN+rVV10 of a compound with moments on an open d shell can be several times too narrow."], "caution": "Some of these results are doubtful; see the notes after them.", "structure": {"cell": {"a": 6.864, "b": 7.335, "c": 9.742, "alpha": 71.12, "beta": 89.82, "gamma": 76.86}, "sites": [["Cu", "1a", 0, 0, 0], ["C", "2i", 0.2864, 0.669, 0.2136], ["C", "2i", 0.2794, 0.534, 0.7462], ["C", "2i", 0.3035, 0.0895, 0.6403], ["C", "2i", 0.3031, 0.6123, 0.4785], ["C", "2i", 0.3808, 0.9164, 0.8681], ["C", "2i", 0.3966, 0.5239, 0.619], ["C", "2i", 0.4044, 0.588, 0.3594], ["O", "2i", 0.035, 0.2896, 0.047], ["O", "2i", 0.1171, 0.6799, 0.7155], ["O", "2i", 0.2277, 0.8557, 0.1582], ["O", "2i", 0.2467, 0.5453, 0.1613], ["O", "2i", 0.3308, 0.4129, 0.8684], ["N", "2i", 0.1443, 0.1314, 0.7088], ["N", "2i", 0.194, 0.0203, 0.8525], ["N", "2i", 0.354, 0.1157, 0.3018], ["N", "2i", 0.4539, 0.9562, 0.7354], ["H", "2i", 0.0788, 0.639, 0.0299], ["H", "2i", 0.0498, 0.6811, 0.8082], ["H", "2i", 0.1498, 0.3362, 0.0013], ["H", "2i", 0.1483, 0.6963, 0.4612], ["H", "2i", 0.2607, 0.0501, 0.2629], ["H", "2i", 0.3177, 0.1435, 0.5243], ["H", "2i", 0.3146, 0.2663, 0.2503], ["H", "2i", 0.4636, 0.8141, 0.9677]], "relaxed_in": "r²SCAN+rVV10", "starting_structure": "a measured one from the Crystallography Open Database"}, "values": {"magnetic_order": "ferromagnetic", "kind_of_order_is_decided_in_this_method": false, "net_moment_μB_per_formula_unit": 1.0, "magnetisation_T": 0.026, "site_moments_μB": {"Cu": 0.67, "O3": 0.05, "N2": 0.04}, "list_of_orders": [{"order": "spins opposed in none of the Cu–Cu pairs at 6.86 Å, all at 7.34 Å and none at 9.74 Å", "energy_meV_per_magnetic_atom": -0.8}, {"order": "spins opposed in all of the Cu–Cu pairs at 6.86 Å, none at 7.34 Å and none at 9.74 Å", "energy_meV_per_magnetic_atom": -0.4}, {"order": "spins opposed in none of the Cu–Cu pairs at 6.86 Å, none at 7.34 Å and all at 9.74 Å", "energy_meV_per_magnetic_atom": -0.4}, {"order": "spins opposed in all of the Cu–Cu pairs at 6.86 Å, all at 7.34 Å and all at 9.74 Å", "energy_meV_per_magnetic_atom": -0.3}, {"order": "parallel spins", "energy_meV_per_magnetic_atom": 0}]}, "ground_state": {"method": "r²SCAN+rVV10", "program": "dft", "energy_above_hull_meV_per_atom": 224}, "notes_on_the_results": {"notes": ["By their coarse meshes of k-points, the list's energies can be several meV off.", "The lowest orders that were compared lie within 1 meV per magnetic atom of each other, so in this method the crystal would order only below about 10 K, if at all, unless other pairs of spins couple more strongly.", "Its volume ends 5% smaller than in the measured structure from which it began. The calculation leaves out thermal and zero-point expansion.", "The magnetic order is undecided, since the lowest states are too close to rank with confidence. One of them has opposed spins and no net moment, and the values are for another.", "No state is clearly lower than this one, of those found from nine collinear starts. The list's distances and energies, per Cu, are from rougher runs with fewer k-points, on the structure relaxed from parallel spins. With the full k-points, and relaxed only where that promised a gain, the best other state lies 0.3 meV per Cu lower. That is so slight that parallel spins are shown by convention. The gap depends on the order: in r²SCAN+rVV10 and on the same k-points, another state, with opposed spins and no net moment, has a gap that is 0.15 eV wider. The list leaves out further states, from 0.0 up."]}}